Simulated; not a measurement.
{"formula": "BaMg(CO3)2", "space_group": "R-3c", "property": "elastic stiffness", "method": {"name": "r²SCAN, from the stresses under strains of about 1% with the atoms relaxed, at 0 K", "program": "dft", "known_error": "In our tests of r²SCAN on semiconductors and insulators without moments, the bulk modulus was typically 6% from the measured one (167 crystals), and the shear modulus 4%, mostly too high (57)."}, "notes": ["The constants are the independent ones, in Voigt's notation, with x along a and y in the plane of a and b.", "The first three moduli are a polycrystal's, as Hill's means of Reuss's and Voigt's bounds, and they give the sound speeds and the Debye temperature. The hydrostatic bulk modulus is a single crystal's, in the limit of zero pressure. The minimum conductivity is Cahill's estimate of what vibrations alone would carry in the same solid fully disordered, at high temperature, and isn't the crystal's.", "An elastically stable crystal can still have unstable vibrations.", "The remaining notes are on the crystal's structure and ground state.", "The gap in r²SCAN is typically 20 to 30% too narrow, by our tests."], "caution": "Some of these results are doubtful; see the notes after them.", "structure": {"cell": {"a": 5.025, "c": 33.491}, "sites": [["Ba", "6a", 0, 0, 0.25], ["Mg", "6b", 0, 0, 0], ["C", "12c", 0, 0, 0.1306], ["O", "36f", 0.0418, 0.482, 0.2962]], "relaxed_in": "r²SCAN", "starting_structure": "a calculated one from the Materials Project"}, "values": {"bulk_modulus_GPa": 75.5, "shear_modulus_GPa": 28.8, "young_modulus_GPa": 76.7, "poisson_ratio": 0.33, "elastically_stable": true, "elastic_constants_GPa": {"C11": 189, "C12": 71.9, "C13": 45.8, "C33": 70.5, "C44": 13.1, "C14": -5.2}, "density_g_per_cm3": 3.83, "hydrostatic_bulk_modulus_GPa": 64.9, "bulk_modulus_bounds_GPa": [64.9, 86.2], "shear_modulus_bounds_GPa": [21.7, 36.0], "universal_anisotropy_index": 3.6, "bulk_over_shear_modulus": 2.62, "young_moduli_along_x_y_z_GPa": [145, 145, 54.4], "linear_compressibilities_along_x_y_z_per_TPa": [1.74, 1.74, 11.9], "longitudinal_sound_speed_km_per_s": 5.45, "transverse_sound_speed_km_per_s": 2.74, "mean_sound_speed_km_per_s": 3.08, "debye_temperature_K": 398, "minimum_lattice_thermal_conductivity_W_per_m_K": 1.1}, "measured": ["The measured bulk modulus is 66.2 GPa, at 298 K, by x-ray diffraction under pressure, on a single crystal (Pippinger et al., Physics and Chemistry of Minerals, 2014).", "A bulk modulus that is fitted to volumes under pressure depends on how fast the fit lets it rise with pressure, and can be off by several per cent. At room temperature it also tends to lie below its value at 0 K.", "Measured: bulk modulus 66.2 GPa (single crystal, single-crystal X-ray diffraction in a diamond-anvil cell).", "Measured on BaMg(CO3)2 (norsethite): density 3.837 g/cm³.", "Measured on BaMg(CO3)2 (norsethite, R32): density 3.838 g/cm³ (powder, X-ray density).", "Measured on BaMg(CO3)2 (norsethite): density 3.84 g/cm³ (calculated from X-ray cell)."], "ground_state": {"method": "r²SCAN", "program": "dft", "energy_above_hull_meV_per_atom": 1, "magnetic_order": "none"}, "notes_on_the_results": {"notes": ["The crystal is so anisotropic that its polycrystal's shear modulus, and what follows from that, is only a rough guide."]}, "run_times": {"this_property": ["r²SCAN relaxation in a fixed cell for the elastic constants, 5 runs (20 atoms, 100 k-points): from 5 s (1 step) to 23 s (6 steps) on 16 vCPUs (AMD EPYC), summing to 86 s."]}}